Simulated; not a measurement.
{"series": "A surface atom desorbs with its end groups (the earlier steps: 1 × HBr on one cation; what leaves with it: Br)", "what_changes": "the surface and its site", "about": "These values are gathered from the members' own records, and the series may have further members that aren't given here. A pair of members is compared in the methods that have both. The methods disagree on it if two put it in opposite orders, each by more than any stated margin, and it's otherwise too close to tell if one is within that margin. Signs are counted likewise. A percentage is null where the mean size is within the margin. Agreement between methods doesn't show that they're right.", "quantities": [{"quantity": "the largest rise on the whole way from the reactants to the products, any desorption included, in eV", "methods_and_checks": ["Plane-wave PAW DFT on slabs in VASP 6.6.1, with no zero-point terms. A learned potential proposed the structures, r²SCAN+rVV10 converged them, and any other method is a single point on those. This sort of step hasn't been checked against measurements. Where 17 saddles from the same search were set against experiments, mostly for small molecules on silicon and metals, r²SCAN+rVV10's energy from the gas was off by 0.38 eV on average (70% of their mean size), and too low in 16. These checks, and any counts of repeated searches, are from calculations in our DFT code, another code. The quickest 26 of 28 steps that were searched afresh in both codes had the same sort of outcome, though in one a search found only a part of the path. Their r²SCAN+rVV10 barriers and other energies differed by a mean 0.018 eV (under 2%), and by at most 0.05 eV but for two reaction energies (0.13 and 0.28 eV), whose searches probably found different products. The other 2 weren't compared. RPBE has no dispersion term, so can put a state that dispersion binds, as it does a large adsorbed molecule, far too high. The methods' agreement is therefore also counted without it."], "members": [{"member": "bare GaAs(110); Ga", "note": "Its own record lists a doubt.", "r²SCAN+rVV10": 2.91, "HSE06-D3(BJ)": 3.11, "rev-vdW-DF2": 2.24, "RPBE": 2.1}, {"member": "bare GaN(10-10); Ga", "note": "Its own record lists a doubt.", "r²SCAN+rVV10": 6.65, "HSE06-D3(BJ)": 7.25, "rev-vdW-DF2": 5.95, "RPBE": 4.88}], "agreement": {"margin": 0.03, "all methods but RPBE": {"on_each_member's_sign": {"agree": 2, "disagree": 0}, "on_each_pair's_order": {"agree": 1, "disagree": 0}}, "all methods": {"on_each_member's_sign": {"agree": 2, "disagree": 0}, "on_each_pair's_order": {"agree": 1, "disagree": 0}}, "HSE06-D3(BJ) against r²SCAN+rVV10": {"on_each_member's_sign": {"agree": 2, "disagree": 0}, "on_each_pair's_order": {"agree": 1, "disagree": 0}, "mean_difference": 0.4, "mean_absolute_difference_as_percent_of_the_mean_size": 8.4, "mean_absolute_difference_in_changes_between_members_as_percent_of_their_mean_size": 10.7}, "rev-vdW-DF2 against r²SCAN+rVV10": {"on_each_member's_sign": {"agree": 2, "disagree": 0}, "on_each_pair's_order": {"agree": 1, "disagree": 0}, "mean_difference": -0.685, "mean_absolute_difference_as_percent_of_the_mean_size": 14.3, "mean_absolute_difference_in_changes_between_members_as_percent_of_their_mean_size": 0.8}, "RPBE against r²SCAN+rVV10": {"on_each_member's_sign": {"agree": 2, "disagree": 0}, "on_each_pair's_order": {"agree": 1, "disagree": 0}, "mean_difference": -1.29, "mean_absolute_difference_as_percent_of_the_mean_size": 27.0, "mean_absolute_difference_in_changes_between_members_as_percent_of_their_mean_size": 25.7}}}, {"quantity": "the reaction energy, in eV", "methods_and_checks": ["Plane-wave PAW DFT on slabs in VASP 6.6.1, with no zero-point terms. A learned potential proposed the structures, r²SCAN+rVV10 converged them, and any other method is a single point on those. This sort of step hasn't been checked against measurements. Where 17 saddles from the same search were set against experiments, mostly for small molecules on silicon and metals, r²SCAN+rVV10's energy from the gas was off by 0.38 eV on average (70% of their mean size), and too low in 16. These checks, and any counts of repeated searches, are from calculations in our DFT code, another code. The quickest 26 of 28 steps that were searched afresh in both codes had the same sort of outcome, though in one a search found only a part of the path. Their r²SCAN+rVV10 barriers and other energies differed by a mean 0.018 eV (under 2%), and by at most 0.05 eV but for two reaction energies (0.13 and 0.28 eV), whose searches probably found different products. The other 2 weren't compared. RPBE has no dispersion term, so can put a state that dispersion binds, as it does a large adsorbed molecule, far too high. The methods' agreement is therefore also counted without it."], "members": [{"member": "bare GaAs(110); Ga", "note": "Its own record lists a doubt.", "r²SCAN+rVV10": 2.91, "HSE06-D3(BJ)": 3.11, "rev-vdW-DF2": 2.2, "RPBE": 1.44}, {"member": "bare GaN(10-10); Ga", "note": "Its own record lists a doubt.", "r²SCAN+rVV10": 6.65, "HSE06-D3(BJ)": 7.25, "rev-vdW-DF2": 5.95, "RPBE": 4.88}], "agreement": {"margin": 0.03, "all methods but RPBE": {"on_each_member's_sign": {"agree": 2, "disagree": 0}, "on_each_pair's_order": {"agree": 1, "disagree": 0}}, "all methods": {"on_each_member's_sign": {"agree": 2, "disagree": 0}, "on_each_pair's_order": {"agree": 1, "disagree": 0}}, "HSE06-D3(BJ) against r²SCAN+rVV10": {"on_each_member's_sign": {"agree": 2, "disagree": 0}, "on_each_pair's_order": {"agree": 1, "disagree": 0}, "mean_difference": 0.4, "mean_absolute_difference_as_percent_of_the_mean_size": 8.4, "mean_absolute_difference_in_changes_between_members_as_percent_of_their_mean_size": 10.7}, "rev-vdW-DF2 against r²SCAN+rVV10": {"on_each_member's_sign": {"agree": 2, "disagree": 0}, "on_each_pair's_order": {"agree": 1, "disagree": 0}, "mean_difference": -0.705, "mean_absolute_difference_as_percent_of_the_mean_size": 14.7, "mean_absolute_difference_in_changes_between_members_as_percent_of_their_mean_size": 0.3}, "RPBE against r²SCAN+rVV10": {"on_each_member's_sign": {"agree": 2, "disagree": 0}, "on_each_pair's_order": {"agree": 1, "disagree": 0}, "mean_difference": -1.62, "mean_absolute_difference_as_percent_of_the_mean_size": 33.9, "mean_absolute_difference_in_changes_between_members_as_percent_of_their_mean_size": 8.0}}}]}